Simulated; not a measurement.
{"formula": "C10H16Br6In2P2", "space_group": "Pm", "property": "effective masses", "method": {"name": "r²SCAN+rVV10 without spin–orbit coupling or phonons, as the bare bands' conductivity masses, averaged over each edge's carriers at 300 K", "program": "The DFT code and BoltzTraP2 26.3.1"}, "notes": ["A carrier's mass is the harmonic mean over directions.", "The distance to the next band is the least at one k-point, among the states within 0.1 eV of the edge.", "Spin–orbit coupling on its heavy atoms can change the masses markedly.", "Coordinates of k are in the reciprocal axes of the conventional cell.", "The remaining notes are on the crystal's structure and ground state.", "In a crystal of molecules, the gap in r²SCAN+rVV10 was typically 35 to 45% narrower than by G₀W₀ in our tests."], "caution": "Some of these results are doubtful; see the notes after them.", "values": {"electron_mass_mₑ": 1.8, "electron_masses_by_direction_mₑ": {"along b": 0.98, "at 20° from [10−1]": 2.0, "at 13° from [101]": 6.8}, "electron_density_of_states_mass_mₑ": 2.6, "effective_density_of_conduction_states_at_300_K_per_cm3": 1e+20, "conduction_bottom_at": "Γ", "distance_to_the_next_conduction_band_eV": 0.28, "hole_mass_mₑ": 8.2, "hole_masses_by_direction_mₑ": {"along [10−1]": 4.7, "at 8° from [101]": 12, "along b": 15}, "hole_density_of_states_mass_mₑ": 8.9, "effective_density_of_valence_states_at_300_K_per_cm3": 6.6e+20, "valence_top_at": "zone-boundary point k = (0.5, 0.5, 0)", "distance_to_the_next_valence_band_eV": 0.08}, "structure": {"cell": {"a": 6.992, "b": 10.488, "c": 7.943, "beta": 95.79}, "sites": [["In", "1a", 0.003, 0, 0.0015], ["In", "1b", 0.1297, 0.5, 0.2879], ["C", "2c", 0.3987, 0.0662, 0.4438], ["C", "2c", 0.5323, 0.1324, 0.5509], ["C", "2c", 0.6664, 0.0672, 0.6617], ["C", "2c", 0.6953, 0.2883, 0.8861], ["C", "2c", 0.9921, 0.2383, 0.6629], ["P", "2c", 0.8328, 0.1633, 0.7986], ["H", "2c", 0.077, 0.1658, 0.6059], ["H", "2c", 0.0884, 0.3028, 0.7383], ["H", "2c", 0.2961, 0.1184, 0.3588], ["H", "2c", 0.5313, 0.2358, 0.5475], ["H", "2c", 0.5865, 0.2467, 0.9585], ["H", "2c", 0.6257, 0.3482, 0.7853], ["H", "2c", 0.793, 0.346, 0.9705], ["H", "2c", 0.9078, 0.2917, 0.5631], ["Br", "1a", 0.3536, 0, 0.9618], ["Br", "1a", 0.8874, 0, 0.2865], ["Br", "1b", 0.3269, 0.5, 0.5724], ["Br", "1b", 0.7764, 0.5, 0.3245], ["Br", "2c", 0.2128, 0.3089, 0.1166]], "relaxed_in": "r²SCAN+rVV10", "starting_structure": "a measured one from the Crystallography Open Database"}, "ground_state": {"method": "r²SCAN+rVV10", "program": "dft", "energy_above_hull_meV_per_atom": 64, "magnetic_order": "none"}, "notes_on_the_results": {"on_the_method": {"known_error": "We have no test on crystals of molecules or on bands as narrow as its holes', whose masses depend strongly on the functional, and whose real carriers often hop as small polarons."}}, "run_times": {"this_property": ["r²SCAN+rVV10 single point with band energies, 6 runs (36 atoms, 20 k-points): from 10 s (bands at 1 k-point) to 1.9 min (bands at 320 k-points) on 16 vCPUs, summing to 5.9 min.", "BoltzTraP2, band interpolation and Boltzmann transport (36 atoms, 9 bands, 493 irreducible k-points): 3 s on 4 vCPUs (AMD EPYC).", "Together these used 95 vCPU-minutes."]}}